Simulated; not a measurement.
{"formula": "MgCdZn2S4", "space_group": "I-42m", "property": "surface energy and band edges", "of": {"face": "(1 0 2)", "termination": "MgCdZn2S4, with MgCdZn2S4 at 1.98 Å beneath it as cut"}, "method": {"name": "r²SCAN on a slab, with HSE06 for the band edges that are marked so", "program": "dft", "known_error": "In our tests on ten faces, ionisation energies were on average 0.4 eV off in HSE06 and 0.8 in r²SCAN, and up to 1.1 and 1.7 too low (MgO), and seven faces' affinities 0.3 and 0.4 eV off on average, and up to 0.9 and 1.2; the surface energy is untested."}, "notes": ["The cut breaks 4.6 Zn–S (2.35 Å), 2.3 Cd–S (2.53 Å) and 2.3 Mg–S (2.43 Å) bonds per nm², for the two new faces together.", "The slab is bare and stoichiometric. A learned potential (PET-OMat) chose its cut and starting positions, from which r²SCAN relaxed it, with its middle held. A reconstruction may have been missed.", "The remaining notes are on the crystal's structure and ground state.", "The gap in r²SCAN is typically 20 to 30% too narrow, by our tests."], "values": {"surface_energy_J_per_m2": 0.54, "ionisation_energy_eV": 6.43, "electron_affinity_eV": 3.81, "ionisation_energy_hse06_eV": 6.84, "electron_affinity_hse06_eV": 3.63, "gap_at_face_eV": 2.61, "tensile_surface_stress_averaged_over_directions_N_per_m": 0.1, "outer_atoms_move_out_from_slab_middle_A": {"S": 0.11, "Mg": -0.34, "Zn": -0.47, "Cd": -0.39}}, "structure": {"cell": {"a": 5.55, "c": 11.262}, "sites": [["Mg", "2a", 0, 0, 0], ["Cd", "2b", 0, 0, 0.5], ["Zn", "4d", 0, 0.5, 0.25], ["S", "8i", 0.2425, 0.2425, 0.1347]], "relaxed_in": "r²SCAN", "starting_structure": "a calculated one from the Alexandria database", "slab": {"atoms": 72, "thickness_A": 17.8, "surface_cell": {"a": 5.55, "b": 15.81, "gamma": 90.0}}}, "ground_state": {"method": "r²SCAN", "program": "dft", "energy_above_hull_meV_per_atom": 25, "magnetic_order": "none"}, "run_times": {"this_property": ["The learned potential PET-OMat, first guess at the structure, which DFT may not use (8 atoms): 12 s on 4 vCPUs (Intel Xeon).", "The learned potential PET-OMat, screening and relaxations of candidate slabs, 3 runs (at most 128 atoms): from 37 s (1 face) to 4.0 min (13 faces) on 16 vCPUs, summing to 5.5 min.", "r²SCAN relaxation in a fixed cell, 5 runs (cell with vacuum): from 14 s (32 atoms, 9 k-points, 2 steps) to 83 s (72 atoms, 6 k-points, 5 steps) on 16 vCPUs (AMD EPYC), summing to 2.8 min.", "r²SCAN relaxation in a fixed cell (24 atoms, 9 k-points, cell with vacuum, 4 steps): 24 s on 4 vCPUs (Intel Xeon 6975P-C).", "r²SCAN single point, 10 runs: from 5 s (8 atoms, 63 k-points) to 83 s (32 atoms, 16 k-points, cell with vacuum) on 4 vCPUs, summing to 5.8 min.", "r²SCAN single point, 3 runs (cell with vacuum): from 15 s (40 atoms, 9 k-points) to 53 s (72 atoms, 8 k-points) on 16 vCPUs (AMD EPYC), summing to 91 s.", "r²SCAN single point with band energies, 3 runs (cell with vacuum): from 37 s (40 atoms, 9 k-points, bands at 13 k-points) to 2.1 min (72 atoms, 8 k-points, bands at 18 k-points) on 16 vCPUs (AMD EPYC), summing to 3.3 min.", "r²SCAN single point with band energies (8 atoms, 75 k-points, bands at 1 k-point): 7 s on 4 vCPUs (AMD EPYC).", "HSE06 single point (8 atoms, 75 k-points): 16 s on 16 vCPUs (AMD EPYC).", "HSE06 single point, 3 runs (cell with vacuum): from 2.6 min (24 atoms, 9 k-points) to 24 min (48 atoms, 3 k-points) on 16 vCPUs (AMD EPYC), summing to 29 min.", "Together these used 12 vCPU-hours.", "These runs were for 3 cuts of its faces together."]}}